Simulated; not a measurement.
{"formula": "TaVAl", "space_group": "Imma", "property": "magnetic moments under pressure", "method": {"name": "r²SCAN, from cells of slightly less and more volume with the shape and atoms relaxed, at 0 K", "program": "dft", "known_error": "In our tests of r²SCAN on three strongly magnetic metals, the net moment's fall with pressure was within 12% of the measured one in two of them, but three times too small in YFe₂, and in 29 crystals whose d ln m/d ln V was 1 or more, another meta-GGA found no magnetic order in half, and typically differed by a factor of two in the rest."}, "notes": ["The values leave out spin–orbit coupling."], "caution": "The crystal's structure or ground state is in some doubt; see the notes after the results.", "values": {"log_moment_slope_with_log_volume": 10.3, "hydrostatic_bulk_modulus_GPa": 170}, "structure": {"cell": {"a": 4.975, "b": 5.081, "c": 7.325}, "sites": [["Ta", "4e", 0, 0.25, 0.6268], ["V", "4c", 0.25, 0.25, 0.25], ["Al", "4a", 0, 0, 0]], "relaxed_in": "r²SCAN", "starting_structure": "a calculated one from the Alexandria database"}, "ground_state": {"method": "r²SCAN", "program": "dft", "energy_above_hull_meV_per_atom": 70, "magnetic_order": "antiferromagnetic"}, "notes_on_the_results": {"notes": ["With 2% less and more volume (steps of 0.02 in ln V), and the shape and atoms relaxed, in the same magnetic order, the pressure changes by +3.55 and −3.25 GPa, which is a bulk modulus of 170 GPa. Each 1% of volume changes a by 0.38%, b by 0.29% and c by 0.33%.", "The integral of the spin density's size, which is 0.28 μB per atom, changes by −21.39% when squeezed and by +19.96% when stretched, so d ln m/d ln V is 10.34.", "The remaining notes are on the crystal's structure and ground state.", "Another structure of this formula, one built by analogy with a form of TaZnAl, in space group Amm2, lies 9 meV per atom below the crystal.", "Only some starts reach its moments, and DFT often gives such a metal moments that the real one lacks, so this one's may not be real."]}, "run_times": {"this_property": ["r²SCAN relaxation in a fixed cell, 10 runs (12 atoms, 490 k-points, spin-polarised): from 21 s (1 step) to 45 s (3 steps) on 16 vCPUs (AMD EPYC), summing to 6.1 min."]}}